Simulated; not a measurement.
{"formula": "BaPtIrO6", "space_group": "P312", "property": "a calculation that gave no result", "of": {"calculation": "the phonons' Boltzmann equation", "settings": {"functional": "r2SCAN", "temperature": 300, "grain": 100}}, "method": {"name": "the phonons' Boltzmann equation, for the crystal as relaxed in r²SCAN", "program": "dft"}, "notes": ["The remaining notes are on the crystal's structure and ground state.", "The magnetic orders were compared without spin–orbit coupling, which is strong on Ir, and can change which is lowest.", "r²SCAN can choose the wrong magnetic order, or give one to a crystal that really has none."], "caution": "The crystal's structure or ground state is in some doubt; see the notes after the results.", "structure": {"cell": {"a": 5.268, "c": 5.739}, "sites": [["Ba", "1a", 0, 0, 0], ["Pt", "1d", "1/3", "2/3", 0.5], ["Ir", "1f", "2/3", "1/3", 0.5], ["O", "6l", 0.377, 0.0083, 0.6852]], "relaxed_in": "r²SCAN", "starting_structure": "a calculated one from the Alexandria database"}, "ground_state": {"method": "r²SCAN", "program": "dft", "energy_above_hull_meV_per_atom": 17, "magnetic_order": "antiferromagnetic"}, "notes_on_the_results": {"notes": ["The conductivity isn't settled, since in 1 of the first 2 pairs of displaced supercells the electrons settled with other magnetic moments than the crystal's at rest.", "The remaining notes are on the crystal's structure and ground state.", "Without a U, the gap in r²SCAN of a compound with moments on an open d shell can be several times too narrow."]}, "run_times": {"this_calculation": ["Drawing of randomly displaced supercells: 2 s on 4 vCPUs (AMD EPYC).", "r²SCAN single point, 4 runs (spin-polarised): from 34 s (54 atoms, 18 k-points) to 2.2 min (90 atoms, 12 k-points) on 16 vCPUs (AMD EPYC), summing to 4.8 min.", "Together these used 77 vCPU-minutes."]}}